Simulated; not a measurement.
{"formula": "Si", "space_group": "Fd-3m", "property": "point defect", "of": {"defect": "interstitial Ta"}, "method": {"name": "r²SCAN supercell at one k-point, searched from several starting structures in PBEsol, corrected for its size, and set against HSE06's band edges, with the energies of the states that are stable or nearly so from a larger supercell of 128 atoms", "program": "VASP 6.6.1, with our DFT code for the band edges and the permittivity, and pydefect 0.10.1 for the correction", "known_error": "Twenty-nine levels of Ti to Cu, nearly all in tetrahedral semiconductors, were 0.2 eV from measured ones on average, but both in gaps of over 3.5 eV were 0.8 too high; formation energies were 0.5 eV off for Schottky and Frenkel pairs, nearly all in halides, and a like calculation of neutral oxygen vacancies was 0.8 eV off; those tests had no larger supercell and no 4d or 5d guest."}, "notes": ["Charges from +3 to −1 were calculated, in a supercell of 54 atoms whose images lie 11.5 Å apart. There, at one mean-value k-point, away from Γ, VASP relaxed twelve defect structures with PBEsol, and then, with r²SCAN, the best at each charge that the defect held. A relaxation stops, often at its first step in the second functional, once it is predicted to gain under 4 meV more in the first or 8 meV in the second, and that gain is counted. One that runs out of steps may have up to 50 meV left. The size correction (after Kumagai and Oba) uses a static permittivity of 11.7.", "Spin–orbit coupling is left out, though it is strong in the 5d shell of Ta, so any level or spin that involves that shell is less sure."], "structure": {"origin_choice": 2, "cell": {"a": 5.444}, "sites": [["Si", "8a", 0.125, 0.125, 0.125]], "relaxed_in": "r²SCAN", "starting_structure": "a measured one from the Crystallography Open Database"}, "values": {"host_band_gap_eV": 1.15, "stable_charges": [2, 1, 0, -1], "transition_levels": [{"charges": "+2/+1", "above_valence_band_eV": 0.26, "below_conduction_band_eV": 0.88}, {"charges": "+1/0", "above_valence_band_eV": 0.63, "below_conduction_band_eV": 0.51}, {"charges": "0/-1", "above_valence_band_eV": 1.02, "below_conduction_band_eV": 0.12}], "formation_energy_with_fermi_level_at_valence_band_top_eV": {"+3": 4.02, "+2": 3.44, "+1": 3.7, "0": 4.34, "-1": 5.36}, "formation_energy_with_fermi_level_in_mid_gap_eV": 4.28, "growth_for_these_energies": {"favours_the_defect": "most", "chemical_potentials_from_elements_at_0_K_eV": {"Ta": -1.38}, "in_equilibrium_with": ["solid TaSi₂ from the Materials Project"]}, "unpaired_electrons": {"+2": 3, "+1": null, "0": 1, "-1": 0}, "capture_of_a_carrier": {"charge_before": 0, "captures": "hole", "zero_phonon_line_eV": 0.63, "relaxation_energy_eV": 0.12, "mean_phonon_energy_meV": 32, "huang_rhys_factor": 3.8, "classical_barrier_to_nonradiative_capture_eV": 0.54, "emission_peak_if_radiative_eV": 0.51, "emission_width_at_300_K_eV": 0.2}}, "measured": ["Measured on Si (Fd-3m): defect level above the valence band 0.19 eV (single crystal, for Ta, double donor, interstitial Ta, DLTS).", "Measured on Si (Fd-3m): defect level above the valence band 0.19 eV (for Ta, double donor, probably interstitial).", "Measured on Si (Fd-3m): defect level above the valence band 0.24 eV (for Ta, double donor, interstitial).", "Measured on Si (Fd-3m): defect level below the conduction band 0.58 eV (for Ta, donor, interstitial).", "Measured on Si (Fd-3m): defect level below the conduction band 0.22 eV (for Ta, acceptor, interstitial).", "Measured on Si (Fd-3m): defect level below the conduction band 0.22 eV (for Ta, acceptor, probably interstitial).", "Measured on Si (Fd-3m): defect level below the conduction band 0.58 eV (for Ta, donor, probably interstitial)."], "ground_state": {"method": "r²SCAN", "program": "our DFT code", "energy_above_hull_meV_per_atom": 0, "magnetic_order": "none"}, "notes_on_the_results": {"notes": ["Aligned by the mean electrostatic potential, HSE06's valence-band top lies 0.27 eV below r²SCAN's, and its conduction-band bottom 0.09 eV above r²SCAN's, whose gap is 0.79 eV with the supercell's settings. Unless it is said below, a deep level stays put while those edges move, so its depth changes by that edge's shift.", "With r²SCAN, VASP also relaxed the states that are stable or nearly so in a larger supercell, of 128 atoms whose images lie 15.4 Å apart, and corrected them likewise. That changed their energies by −0.08 eV at +2, +0.05 eV at +1, −0.01 eV at 0 and −0.09 eV at −1. The results include those changes, while the structures, the relaxation that follows a capture and any other state's energy are the first cell's. Counting from the valence-band top, the first cell alone gave (+2/+1) at 0.13 eV; (+1/0) at 0.69 eV; (0/−1) at 1.10 eV. A still larger cell might move (+2/+1) by up to as much again, either way.", "At a charge of +2, with three unpaired electrons and 65% of the atoms' spin on one Ta, it has 10 Si at 2.48 to 2.80 Å. At a charge of +1, it has 10 Si at 2.42 to 2.89 Å. At a charge of 0, with one unpaired electron and 54% of the atoms' spin on one Ta, it has 10 Si at 2.41 to 2.82 Å. At a charge of −1, it has 10 Si at 2.41 to 2.78 Å.", "From its element at 0 K, whatever else that would form, it costs 1.38 eV less.", "At a charge of 0 the defect can capture a hole from the valence-band top, which frees 0.63 eV. The atoms then move, by 1.3 amu^½ Å in mass-weighted distance, and give 0.12 eV to phonons, so the emission peaks at 0.51 eV. By the forces that set off that motion, the phonons' mean energy is 32 meV, and so the Huang–Rhys factor is 3.8. That makes the band 0.15 eV wide at half its height in the cold, and 0.20 eV at 300 K. The two states' parabolas cross 0.54 eV up, which is the classical barrier to capture without light. Any error in HSE06's gap passes into these energies. Stiff modes rule the phonons' mean energy, so the Huang–Rhys factor is a lower bound. This isn't the light of a transition within Ta's own d or f shells, which wasn't calculated. In our tests in GaN, this method's emission peaks were 0.15 to 0.9 eV too low.", "Where Ta has a partly filled d or f shell, its levels are less sure, since r²SCAN misplaces such a shell. The spin isn't settled, since in the first supercell, with two unpaired electrons the charge of +1 lies only about 0.08 eV higher than with none. That near the valence-band top, and at so high a charge, (+2/+1) may not lie in the gap at all, given the error of the correction for the cell's size.", "At a charge of +3, where it isn't stable, the last carriers may be the band's own, which only so small a cell holds near the defect. The size correction reaches 1.8 eV in the first supercell, so the energy at a charge of +3 is less sure. The level (+2/+1) lies inside r²SCAN's own valence band, and would leave the gap if it moved with that edge to HSE06's. Each charge's spin was chosen at a k-point that splits degenerate levels, and in PBEsol unless another came close there, so a higher one may be the true one. Only its likeliest places were calculated, so a lower one may have been missed. Only the nearest neighbours are listed, so longer bonds may be left out.", "The functionals r²SCAN and HSE06 agree that this defect can turn positive (a donor level) or negative (an acceptor level), and that it is stable at a charge of +2, +1, 0 and −1. A level counts here however deep it is, and needn't dope the crystal. Of the levels that can be compared, (0/−1) differs most: r²SCAN and HSE06 put it 89% and 96% of the way up their gaps, and differ by 7% of the gap. These results aren't independent: the hybrid starts from r²SCAN's structures and spins and tries no other charge, and r²SCAN takes HSE06's band edges. The defect wasn't calculated in DD-RSH-CAM.", "Across a series of dopants between the atoms in this crystal, r²SCAN, HSE06 and DD-RSH-CAM mostly agree on the trend of the levels that all three give as values. Among 7 dopants, 17 pairs of those levels have the same charges and lie at least 5% of the gap apart in some functional, and all three put 15 of these pairs in the same order. That leaves out any level that one of them doesn't settle, on which they may agree less. On whether a dopant can turn positive, negative, both or neither anywhere in the gap, they agree for 14 of the 14 whose stable charges all three give.", "The remaining notes are on the crystal's structure and ground state.", "At its size, the gap in r²SCAN is typically 20 to 40% too narrow, by our tests, and can be under half the real one."]}, "run_times": {"this_property": ["Our DFT code, r²SCAN single point (2 atoms, 6×6×6 k-mesh): 5 s on 4 vCPUs (Intel Xeon).", "Our DFT code, HSE06 single point with band energies (2 atoms, 7×7×7 k-mesh, bands at 3 k-points): 4 s on 16 vCPUs (Intel Xeon).", "Our DFT code, r²SCAN single point with band energies (2 atoms, 432 k-points, bands at 4 k-points): 5 s on 4 vCPUs (Intel Xeon).", "Our DFT code, r²SCAN DFPT Γ-point phonons, permittivity and Born charges with their ground state (2 atoms, 7×7×7 k-mesh, 12×12×12 k-mesh for the density and further k-points of its own for the field's response): 14 s on 4 vCPUs (Intel Xeon).", "pydefect, finite-size charge corrections, 23 runs: 2 to 5 s each on 4 vCPUs, summing to 56 s.", "Its runs, timed or not, include those on the perfect crystal, and any on an element, but not those behind its hull of competing phases."]}}